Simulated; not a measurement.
{"material": "α-In₂Se₃-type Al₂Te₃ (fourfold side down) on α-In₂Se₃-type Al₂Te₃ (fourfold side up), parallel", "series": ["One layer on α-In₂Se₃-type Al₂Te₃ (fourfold side up), parallel, on a common lattice: the upper layer changes", "α-In₂Se₃-type Al₂Te₃ (fourfold side down) on one layer, parallel, on a common lattice: the lower layer changes", "Bilayers of one compound, of α-In₂Se₃'s type, with a centre of inversion: the compound changes"], "method": "Plane-wave PAW DFT in VASP, with static nuclei and a dipole correction, for a free-standing stack. It's relaxed in r²SCAN+rVV10 at 380 eV and 12×12 k-points, and again in each of rev-vdW-DF2, optB86b-vdW and LDA, on that method's own lattice. The lattice is the lone layer's. HSE06-D3(BJ) gives single points on the r²SCAN+rVV10 structures, at 350 eV and 6×6 k-points. Levels are generalised Kohn–Sham ones, on the mesh and the lines of symmetry, or for HSE06 on its mesh and at the main method's edges and valleys. Spin–orbit coupling is left out unless it's named, and starts with spin were tried in r²SCAN+rVV10. Each layer's type of structure is assumed, and it may never have been made in that form. The whole upper layer is shifted along the cell's long diagonal, and at each shift only its mean place in the plane is held. Each stacking keeps its symmetry, which in the hollows is threefold. Barriers and stresses are read from a Fourier series through those energies and slopes. Real bilayers switch by moving their walls, so the barrier gives no coercive field. The FFT grids are set by hand, so that compared runs share them, and VASP warns wherever one is under its accurate size.", "definitions": "In the eclipsed stacking the facing anions lie over each other, and the hollow ones are a third and two thirds of the cell's long diagonal from it. A stacking's letters are its planes' sites from the bottom, with capitals for the anions and a space between layers. Two layers are parallel if the sites run the same way from the first plane of each to its second. The binding energy is against the layers alone on the same lattice, per area of one interface, and a spacing is between the facing planes of atoms.", "known_errors": ["Against measurements, r²SCAN+rVV10's mean absolute error, as a share of their mean, is 16% for the steps of BN's and four dichalcogenides' parallel stacks of 2 to 6 layers (chiefly Wang et al., arXiv:2108.07659, and Cao et al., arXiv:2407.20303; 14 values, mostly too low; 18% in changes between like cases, with 13 of 16 the right way; mark met); 2.8% for a BN bilayer's steps up to 1.7 GPa (arXiv:2609.30491; 5 values, mostly too high; 13% in changes between like cases, with 10 of 10 the right way; mark met); 6% for the splittings at K between the layers of WSe₂ (2 values; 36% in changes between like cases, with 1 of 1 the right way; mark met); 7% for bilayers' shear modes (10 values, mostly too low; 29% in changes between like cases, with 4 of 4 the right way; mark met); 6% for their breathing modes (7 values, mostly too low; 48% in changes between like cases, with 5 of 5 the right way; mark met); 51% for a shear wall's width in WS₂ (Weston et al., arXiv:1911.12664, who don't define it; 1 value, too high; mark missed); 0.3% for hexagonal layers' lattice constants, against their bulk crystals' (11 values, mostly too high; 2.2% in changes between like cases, with 53 of 53 the right way; mark met); 1.6% for the distances between layers' middles, against their bulk crystals' (13 values, mostly too high; 3.4% in changes between like cases, with 67 of 67 the right way; mark met). The marks are our own, and were set beforehand.", "Barriers and binding energies weren't checked against measurements. In an early sample of these bilayers, the bridge's energy differs from the RPA's by 6% (40 cases, and 30% at worst) in r²SCAN+rVV10, and by 77% (40 cases, mostly above, and 124% at worst) in HSE06-D3(BJ). Neither the RPA nor HSE06-D3(BJ) has its own spacings, on which that energy depends steeply.", "The LDA has no long-range dispersion. Its binding energies in an early sample of bilayers differ from r²SCAN+rVV10's by 34% (144 cases, mostly below, and 50% at worst).", "In an early sample, Quantum ESPRESSO differs from VASP by 7% (47 cases, mostly below, and at worst −9.9 against +1.9 mV) in the step, and 11% (56 cases, mostly below, and 18% at worst) in the bridge's energy. Each such percentage is the sum of the differences' sizes over the sum of the values'. A later case can differ by more than the sample's worst.", "A Janus layer's own step differs between the codes through Quantum ESPRESSO's potentials, which were made for PBE. In one MoSSe layer its step is 11% under VASP's with PseudoDojo's and 5% over with SG15's, while harder potentials move VASP's by under 2%.", "Band edges and gaps weren't checked against measurements. These methods' gaps, HSE06's included, are usually under a free layer's quasiparticle gap.", "Sliding needn't be the easiest way out of a hollow, since a layer of this type can also change into its β form. "], "layers_from_the_bottom": [{"layer": "α-In₂Se₃-type Al₂Te₃ (fourfold side up)", "structure": "of α-In₂Se₃'s type", "r²SCAN+rVV10": {"own_lattice_constant_A": 4.085, "strain_percent": 0.0, "size_of_its_own_step_V": 1.431}}, {"layer": "α-In₂Se₃-type Al₂Te₃ (fourfold side down)", "structure": "of α-In₂Se₃'s type", "r²SCAN+rVV10": {"own_lattice_constant_A": 4.085, "strain_percent": 0.0, "size_of_its_own_step_V": 1.431}}], "symmetry": "The pair has a centre of inversion at every shift, so no stacking has a dipole, and it isn't a sliding ferroelectric.", "lattice_constant_A": {"r²SCAN+rVV10": 4.085, "rev-vdW-DF2": 4.094, "optB86b-vdW": 4.09, "LDA": 4.035}, "binding_energy_in_the_lower_hollow_meV_per_A2": {"r²SCAN+rVV10": 14.67, "LDA": 9.44}, "stackings": {"first hollow": {"sites": "AcBbA BaAcB", "spacing_A": {"r²SCAN+rVV10": 3.618, "rev-vdW-DF2": 3.523, "optB86b-vdW": 3.518, "LDA": 3.404}, "upward_force_left_on_the_upper_layer_eV_per_A_per_cell": {"HSE06-D3(BJ)": -0.11}, "shear_mode_of_rigid_layers_per_cm": {"r²SCAN+rVV10": 10.7, "optB86b-vdW": 11.0, "LDA": 11.6}, "breathing_mode_of_rigid_layers_per_cm": {"r²SCAN+rVV10": 20.7, "rev-vdW-DF2": 21.1, "optB86b-vdW": 21.2, "LDA": 21.6}, "gap_eV": {"r²SCAN+rVV10": 1.045, "rev-vdW-DF2": 0.752, "rev-vdW-DF2 with spin–orbit coupling": 0.707, "optB86b-vdW": 0.768, "LDA": 0.65, "HSE06": 1.338}, "valence_and_conduction_edges_against_the_vacuum_above_eV": {"r²SCAN+rVV10": [-5.856, -4.812], "rev-vdW-DF2": [-5.703, -4.952], "rev-vdW-DF2 with spin–orbit coupling": [-5.642, -4.935], "optB86b-vdW": [-5.667, -4.899], "LDA": [-5.696, -5.046], "HSE06": [-6.034, -4.696]}, "their_places": {"r²SCAN+rVV10": ["0.26 of the way from Γ to M, with 50% and 50% on the layers from the bottom", "0.91 of the way from Γ to M, with 50% and 50% on the layers from the bottom"], "rev-vdW-DF2 with spin–orbit coupling": ["Γ, with 50% and 50% on the layers from the bottom", "0.91 of the way from Γ to M, with 50% and 50% on the layers from the bottom"], "HSE06": ["0.30 of the way from Γ to M, with 50% and 50% on the layers from the bottom", "0.91 of the way from Γ to M, with 50% and 50% on the layers from the bottom"]}}, "second hollow": {"sites": "AcBbA CbBaC", "energy_over_the_first_hollow_meV_per_cell": {"r²SCAN+rVV10": -1.85, "LDA": -4.44, "HSE06-D3(BJ)": -6.67}, "spacing_A": {"r²SCAN+rVV10": 3.592, "rev-vdW-DF2": 3.445, "optB86b-vdW": 3.447, "LDA": 3.324}, "upward_force_left_on_the_upper_layer_eV_per_A_per_cell": {"HSE06-D3(BJ)": -0.12}, "shear_mode_of_rigid_layers_per_cm": {"r²SCAN+rVV10": 11.2, "optB86b-vdW": 12.5, "LDA": 13.2}, "breathing_mode_of_rigid_layers_per_cm": {"r²SCAN+rVV10": 19.3, "rev-vdW-DF2": 20.5, "optB86b-vdW": 20.5, "LDA": 20.7}, "gap_eV": {"r²SCAN+rVV10": 1.059, "rev-vdW-DF2": 0.755, "rev-vdW-DF2 with spin–orbit coupling": 0.713, "optB86b-vdW": 0.772, "LDA": 0.664, "HSE06": 1.346}, "valence_and_conduction_edges_against_the_vacuum_above_eV": {"r²SCAN+rVV10": [-5.853, -4.795], "rev-vdW-DF2": [-5.7, -4.945], "rev-vdW-DF2 with spin–orbit coupling": [-5.639, -4.926], "optB86b-vdW": [-5.664, -4.892], "LDA": [-5.691, -5.027], "HSE06": [-6.032, -4.686]}, "their_places": {"r²SCAN+rVV10": ["0.26 of the way from Γ to M, with 50% and 50% on the layers from the bottom", "0.91 of the way from Γ to M, with 50% and 50% on the layers from the bottom"], "rev-vdW-DF2 with spin–orbit coupling": ["Γ, with 50% and 50% on the layers from the bottom", "0.96 of the way from Γ to M, with 50% and 50% on the layers from the bottom"], "HSE06": ["0.30 of the way from Γ to M, with 50% and 50% on the layers from the bottom", "0.91 of the way from Γ to M, with 50% and 50% on the layers from the bottom"]}}, "bridge": {"sites": "midway between the hollows", "energy_over_the_first_hollow_meV_per_cell": {"r²SCAN+rVV10": 16.05, "LDA": 17.48, "HSE06-D3(BJ)": 27.92}, "spacing_A": {"r²SCAN+rVV10": 3.752, "LDA": 3.528}, "upward_force_left_on_the_upper_layer_eV_per_A_per_cell": {"HSE06-D3(BJ)": -0.111}}, "eclipsed": {"sites": "AcBbA AcCbA", "energy_over_the_first_hollow_meV_per_cell": {"r²SCAN+rVV10": 78.9, "LDA": 72.96, "HSE06-D3(BJ)": 139.04}, "spacing_A": {"r²SCAN+rVV10": 4.381, "rev-vdW-DF2": 4.232, "optB86b-vdW": 4.225, "LDA": 4.201}, "upward_force_left_on_the_upper_layer_eV_per_A_per_cell": {"HSE06-D3(BJ)": -0.09}}}, "sliding_between_the_hollows": {"methods_agree_on_the_lower_hollow": "yes", "barrier_from_the_lower_hollow_meV_per_cell": {"r²SCAN+rVV10": 17.91, "LDA": 21.93}, "barrier_from_the_lower_hollow_meV_per_A2": {"r²SCAN+rVV10": 1.239, "LDA": 1.555}, "barrier_from_the_higher_hollow_meV_per_cell": {"r²SCAN+rVV10": 16.05, "LDA": 17.49}, "largest_shear_stress_out_of_the_lower_hollow_MPa": {"r²SCAN+rVV10": 267.0, "LDA": 339.0}}, "r²SCAN+rVV10_along_the_long_diagonal": {"shift_from_the_eclipsed_stacking_A": [0.0, 1.179, 2.358, 2.948, 3.537, 4.127, 4.717, 5.896], "energy_meV_per_cell": [78.9, 44.8, 0.0, 8.68, 16.05, 7.9, -1.85, 45.96], "spacing_A": [4.381, 3.931, 3.618, 3.698, 3.752, 3.637, 3.592, 3.942]}, "second_code": {"method": "rev-vdW-DF2 in Quantum ESPRESSO, with PseudoDojo's norm-conserving potentials at 90 Ry, on VASP's structures", "bridge's_energy_over_the_first_hollow_meV_per_cell": {"Quantum ESPRESSO": 14.9}, "first_hollow's_step_mV": {"VASP": 0.0, "Quantum ESPRESSO": 0.3}}, "r²SCAN+rVV10_structure_in_the_second_hollow": {"cell_A": [[3.5375, -2.0424, 0.0], [3.5375, 2.0424, 0.0], [0.0, 0.0, 31.0]], "fractional_positions": {"Te": "0.0000 0.0000 0.2211; 0.3333 0.3333 0.3199; 0.0000 0.0000 0.4421; 0.6667 0.6667 0.5579; 0.3333 0.3333 0.6801; 0.6667 0.6667 0.7789", "Al": "0.6667 0.6667 0.2652; 0.3333 0.3333 0.4019; 0.3333 0.3333 0.5981; 0.0000 0.0000 0.7348"}}, "run_times": ["rev-vdW-DF2 single point in Quantum ESPRESSO, 3 runs (10 atoms): 831 to 969 s each on 16 vCPUs (AMD EPYC, Intel Xeon)."]}